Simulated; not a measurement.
{"formula": "Na2SiN2", "space_group": "Pbcn", "property": "spin–orbit splittings at the band edges", "method": {"name": "r²SCAN with spin–orbit coupling", "program": "dft", "known_error": "In our tests on 11 semiconductors with no atom heavier than tellurium, r²SCAN's split-off energies were typically 5% under the measured ones (in Carrier and Wei, arXiv:cond-mat/0403409), while its gaps are usually too narrow, and its spin splittings have had only one test against measurement (Sakano et al., arXiv:1205.3005)."}, "notes": ["The bands, and so the gap, were made self-consistent with spin–orbit coupling, with no atom moved.", "The crystal has an inversion, which with time reversal keeps every level twofold, so no band's spins are split.", "Coordinates of k are in the reciprocal axes of the conventional cell.", "The remaining notes are on the crystal's structure and ground state.", "The gap in r²SCAN is typically 20 to 30% too narrow, by our tests."], "structure": {"cell": {"a": 9.374, "b": 5.479, "c": 4.826}, "sites": [["Na", "8d", 0.1572, 0.113, 0.0438], ["Si", "4c", 0, 0.5058, 0.25], ["N", "8d", 0.0925, 0.3254, 0.4971]], "relaxed_in": "r²SCAN", "starting_structure": "a calculated one from the Alexandria database"}, "values": {"r²SCAN_gap_without_the_coupling_eV": 2.84, "r²SCAN_gap_with_the_coupling_eV": 2.84, "valence_top_at": "near k = (0, 0.46, 0)", "conduction_bottom_at": "Γ", "valence_spin_splitting_meV": 0, "valence_spin_splitting_coefficient_α_eV_Å": 0, "conduction_spin_splitting_meV": 0, "conduction_spin_splitting_coefficient_α_eV_Å": 0}, "ground_state": {"method": "r²SCAN", "program": "dft", "energy_above_hull_meV_per_atom": 0, "magnetic_order": "none"}, "notes_on_the_results": {"notes": ["Without the coupling, neither edge is a threefold level that lies clear of the other bands, so no split-off energy is given."]}, "run_times": {"this_property": ["r²SCAN+SOC single point with band energies (20 atoms, 48 k-points, with a search for the band edges over many further k-points): 13 s on 16 vCPUs (Intel Xeon)."]}}